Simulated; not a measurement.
{"formula": "C18H42O2OsP2", "space_group": "P-1", "property": "refractive index and optical absorption", "method": {"name": "r²SCAN+rVV10 by independent particles, moved to HSE06's gap, without excitons, local fields, phonons or spin–orbit coupling", "program": "dft", "known_error": "In our tests on three crystals of molecules or rare-gas atoms the refractive index was 6 to 9% too high, partly because their relaxed cells are denser than the measured ones."}, "notes": ["If p, d or f levels of Os form a band edge, spin–orbit coupling mixes them, which can brighten a weak or forbidden transition, though not one that parity forbids, and can shrink the spread between polarisations.", "If this gap lies between the filled and the empty d levels of Os, excitations within that shell can absorb light far below it.", "The onsets rest on HSE06's gap, which is too narrow in such crystals, and leave out excitons, which lower a real edge and so take back much of that error, or reverse it. In our two tests, that gap lay 0.3 and 0.4 eV above the measured edge of absorption.", "Coordinates of k are in the reciprocal axes of the conventional cell.", "The remaining notes are on the crystal's structure and ground state.", "In a crystal of molecules, the gap in r²SCAN+rVV10 was typically 35 to 45% narrower than by G₀W₀ in our tests.", "With spin–orbit coupling a gap in r²SCAN+rVV10 is usually too narrow, so it needn't be nearer the real one than the gap without."], "caution": "Some of these results are doubtful; see the notes after them.", "values": {"refractive_index_at_long_wavelengths": 1.72, "electronic_permittivity": 2.96, "refractive_index_at_589_nm": 1.75, "refractive_index_at_589_nm_by_polarisation": {"at 24° from a": 1.69, "at 47° from c": 1.74, "at 36° from b": 1.82}, "birefringence_at_long_wavelengths": 0.112, "birefringence_at_589_nm": 0.131, "abbe_number": 33, "onset_of_direct_absorption_at_1_per_μm_eV": 4.32, "onset_above_band_gap_eV": 0.68, "onset_of_direct_absorption_at_10_per_μm_eV": 4.35, "direct_absorption_at_589_nm_per_μm": 0, "efficiency_of_an_ideal_solar_cell_0.5_μm_thick_by_direct_absorption_percent": 0.0}, "structure": {"cell": {"a": 7.666, "b": 7.69, "c": 9.132, "alpha": 98.45, "beta": 91.36, "gamma": 100.7}, "sites": [["Os", "1a", 0, 0, 0], ["H", "2i", 0.0623, 0.4363, 0.4006], ["H", "2i", 0.0748, 0.7451, 0.4492], ["H", "2i", 0.0965, 0.0155, 0.641], ["H", "2i", 0.1337, 0.5781, 0.1802], ["H", "2i", 0.1219, 0.5758, 0.9292], ["H", "2i", 0.1572, 0.4351, 0.666], ["H", "2i", 0.1734, 0.1655, 0.4485], ["H", "2i", 0.2428, 0.4026, 0.1054], ["H", "2i", 0.267, 0.8995, 0.426], ["H", "2i", 0.2806, 0.1579, 0.2791], ["H", "2i", 0.2846, 0.712, 0.5108], ["H", "2i", 0.319, 0.407, 0.7948], ["H", "2i", 0.3354, 0.5549, 0.2645], ["H", "2i", 0.354, 0.3371, 0.4266], ["H", "2i", 0.3374, 0.8421, 0.0477], ["H", "2i", 0.374, 0.5678, 0.6754], ["H", "2i", 0.3602, 0.1083, 0.8231], ["H", "2i", 0.4106, 0.1371, 0.6386], ["H", "2i", 0.435, 0.6496, 0.0117], ["H", "2i", 0.4693, 0.956, 0.7131], ["H", "2i", 0.4798, 0.8178, 0.8992], ["C", "2i", 0.1128, 0.3558, 0.3079], ["C", "2i", 0.1882, 0.9235, 0.6524], ["C", "2i", 0.2105, 0.4803, 0.2081], ["C", "2i", 0.216, 0.6465, 0.8592], ["C", "2i", 0.2034, 0.8129, 0.5019], ["C", "2i", 0.2369, 0.2471, 0.3694], ["C", "2i", 0.2687, 0.5069, 0.7409], ["C", "2i", 0.3675, 0.038, 0.7113], ["C", "2i", 0.3762, 0.7463, 0.9601], ["P", "2i", 0.0803, 0.798, 0.7945], ["O", "2i", 0.0063, 0.1658, 0.8879]], "relaxed_in": "r²SCAN+rVV10", "starting_structure": "a measured one from the Crystallography Open Database"}, "ground_state": {"method": "r²SCAN+rVV10", "program": "dft", "energy_above_hull_meV_per_atom": 116, "magnetic_order": "none"}, "notes_on_the_results": {"notes": ["Every transition is moved up by 1.20 eV, which makes the least direct gap 3.65 eV, as in HSE06. That is also its band gap, to within 0.02 eV.", "The transition across r²SCAN+rVV10's least direct gap, at the zone-boundary point k = (0.5, −0.5, 0), is forbidden or nearly so: its Kane energy 2|p|²/m is under 0.01 eV. The first transition at that point whose mean Kane energy is 1 eV or more lies 2.22 eV higher.", "Direct absorption that is under 1 per μm, but can still matter in a thick piece, begins at the least direct gap of 3.65 eV.", "Some polarisation reaches 1 per μm at 4.32 eV, and each has done so by 5.48 eV. But they don't all reach it at once until 5.98 eV.", "Up to 11 eV, the mean ε₂, smoothed by 0.1 eV, has 5 peaks, of which the lowest in energy and the most prominent are 1.7 at 4.4 eV, 1.4 at 5.9 eV, 4.2 at 6.5 eV and 2.6 at 7.2 eV.", "Spin–orbit coupling, which is left out, narrows the least direct gap by 0.16 eV, and may move the onsets by as much."]}, "run_times": {"this_property": ["HSE06 single point with band energies (65 atoms, 3×3×3 k-mesh, bands at 7 k-points): 65 s on 32 vCPUs (Intel Xeon).", "r²SCAN+rVV10 single point with independent-particle optics (65 atoms, 36 k-points, 18-point k-mesh for the optics, 220 bands, k·p interpolation between the k-points): 21 s on 16 vCPUs (AMD EPYC).", "r²SCAN+rVV10 single point with independent-particle optics (65 atoms, 36 k-points, 1 k-point for the optics, 86 empty bands): 33 s on 16 vCPUs (Intel Xeon).", "Together these used 49 vCPU-minutes."]}}